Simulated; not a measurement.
{"formula": "Sr4PdO6", "space_group": "R-3c", "property": "Bader charges", "method": {"name": "r²SCAN, with Bader's analysis of the density", "program": "our DFT code", "known_error": "In our tests on over 100 crystals, our DFT code's and VASP's mean charges of an element differed by 0.01 e in the median, and by about 0.3 e at most, in perchlorates, where our DFT code's match a calculation with all the electrons."}, "notes": ["Sites are numbered by element in the order of the structure's list, and are given only where an element's atoms differ by 0.05 e or more.", "A Bader charge is not an oxidation state: in a salt it's usually smaller, and in an alloy it also counts how the atoms share the space.", "Our own script averages the atoms' charges, and gives any maximum of the density on a bond between two like atoms of a non-metal or metalloid to those atoms.", "The remaining notes are on the crystal's structure and ground state.", "In our tests on compounds of Rh, Ir, Pd, Pt or Au with oxygen or a halogen, the gap in r²SCAN was typically 30 to 50% narrower than HSE06's, which may itself be too wide."], "structure": {"cell": {"a": 9.725, "c": 11.901}, "sites": [["Sr", "6a", 0, 0, 0.25], ["Sr", "18e", 0.3696, 0, 0.25], ["Pd", "6b", 0, 0, 0], ["O", "36f", 0.0271, 0.1848, 0.4004]], "relaxed_in": "r²SCAN", "starting_structure": "a calculated one from the Materials Project"}, "values": {"mean_charges_e": {"Sr": 1.57, "Pd": 1.31, "O": -1.27}, "charges_of_unlike_sites_e": {"Sr1": 1.52, "Sr2": 1.59}, "mean_basin_volumes_Å3": {"Sr": 16.5, "Pd": 10.9, "O": 14.3}}, "ground_state": {"method": "r²SCAN", "program": "our DFT code", "energy_above_hull_meV_per_atom": 0, "magnetic_order": "none"}, "run_times": {"this_property": ["Our DFT code, r²SCAN single point with Bader charges (22 atoms, 128 k-points): 13 s on 4 vCPUs (AMD EPYC)."]}}